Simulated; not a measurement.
{"formula": "Fe2(SeO3)3", "space_group": "P6_3/m", "property": "relaxed structure and ground state", "method": {"name": "vdW-DF3-opt2", "program": "VASP 6.6.1", "in_general": "The crystal is relaxed with density functional theory in VASP, a plane-wave PAW code, using vdW-DF3-opt2, a nonlocal van der Waals functional, with spin. DFT starts from a learned potential's guess (PET-MAD or PET-OMat) where that lies near the starting structure, and from the starting structure too where the guess goes far. A few collinear magnetic orders are tried wherever a moment survives, and the relaxation keeps the starting symmetry unless such an order lowers it. All this is at 0 K, for perfectly ordered crystals, without zero-point energy, spin–orbit coupling or a Hubbard U. VASP gives the energies, forces and stresses, and our own optimiser moves the atoms and the cell, with the stress corrected for the finite cutoff.", "caveats": ["This functional's exchange is a GGA's, which makes a magnetic insulator's gap far too narrow, or closes it. In our test rev-vdW-DF2 gave NiCl₂ 1.0 eV, where HSE06 gave 4.2."]}, "notes": ["This functional's exchange is a GGA's, which makes a magnetic insulator's gap far too narrow, or closes it. In our test rev-vdW-DF2 gave NiCl₂ 1.0 eV, where HSE06 gave 4.2."], "caution": "Some of these results are doubtful; see the notes after them.", "values": {"volume_Å3_per_atom": 13.99, "density_g_per_cm3": 4.17, "formation_energy_eV_per_atom": -1.013, "band_gap_eV": 1.04, "least_direct_gap_eV": 1.07, "magnetic_order": "antiferromagnetic", "net_spin_moment_μB_per_formula_unit": 0.0, "largest_atomic_spin_moment_μB": 3.61}, "structure": {"cell": {"a": 7.84, "c": 7.361}, "sites": [["Fe", "4f", "1/3", "2/3", 0.0457], ["Se", "6h", 0.2999, 0.0327, 0.25], ["O", "6h", 0.1153, 0.524, 0.25], ["O", "12i", 0.1882, 0.7742, 0.5693]], "relaxed_in": "vdW-DF3-opt2", "starting_structure": "a measured one from the Crystallography Open Database", "before_relaxation": {"space_group": "P6_3/m", "cell": {"a": 7.872, "c": 7.326}, "sites": [["Fe", "4f", "1/3", "2/3", 0.0461], ["Se", "6h", 0.3037, 0.0338, 0.25], ["O", "6h", 0.1197, 0.5204, 0.25], ["O", "12i", 0.1794, 0.7627, 0.5707]]}}, "measured": ["Measured at an unlisted temperature: a = 7.872 Å and c = 7.326 Å (Kovrugin et al., The Journal of Physical Chemistry C, 2016; COD 1542288). The relaxed volume is 0.3% smaller. In the measured cell, the relaxed fractional coordinates put every atom within 0.09 Å of its measured place."], "notes_on_the_results": {"notes": ["Relaxed Fe₂(SeO₃)₃: space group P6_3/m, 28 atoms in the primitive cell, 13.99 Å³ per atom, 4.17 g/cm³", "Neighbours: Fe has 6 O (3 at 1.92 and 3 at 2.13 Å) [FeO₆ octahedron, uneven bonds, angles 76 to 102°]. Se has 3 O (2 at 1.72 and 1 at 1.75 Å) [SeO₃ trigonal pyramid]. O1 has 1 Se at 1.75 Å and 2 Fe at 2.13 Å. O2 has 1 Se at 1.72 Å and 1 Fe at 1.92 Å (Se–O–Fe 141°). The shortest Fe–Fe distance is 3.01 Å.", "Formation energy: −1.013 eV per atom, from ferromagnetic bcc Fe (space group Im-3m), trigonal Se (space group P3_121) and O₂ molecules.", "Magnetism: undecided, since the states that were compared may fill their orbitals differently. The results here are for the one that ends lowest, which is antiferromagnetic, with no net moment. Spins are opposed in all of the Fe–Fe pairs at 3.01 Å and in all at 4.35 Å. The spins form alternating (111) layers, 1.7 Å apart. The moments within atomic spheres, whose radii are about 0.4 of each atom's shortest bond and so grow with it, are Fe ±3.61, O2 ±0.10 μB.", "This is the lowest state found from 22 collinear starts. On one structure close to the final one, rougher runs with fewer k-points give the states these energies in meV per Fe, by the share of Fe–Fe pairs that are opposed: this order (all at 3.00 Å and none at 4.58 Å), −80; all at 3.00 Å and 1/3 at 4.58 Å, −74; all at 3.00 Å and all at 4.58 Å, −62; none at 3.00 Å and all at 4.58 Å, −49; parallel, 0. With each relaxed and with the full k-points, this state lies 79 meV per Fe below parallel spins.", "The starting symmetry leaves electrons in a partly filled degenerate level, which this order's lower symmetry splits. Parallel spins weren't found with it split alike, so the difference between the two isn't a coupling of spins alone, and isn't counted as one.", "Band gap (vdW-DF3-opt2): 1.04 eV, indirect, from a point near k = (0.33, 0.33, 0.11) to Γ. The least direct gap is 1.07 eV, at a point near k = (0.33, 0.33, 0.25). Here k is in the reciprocal axes of the conventional cell."]}, "run_times": {"this_calculation": ["The learned potential PET-OMat, first guess at the structure, which DFT may not use (28 atoms): 10 s on 4 vCPUs (AMD EPYC).", "VASP, vdW-DF3-opt2 single point, 28 runs: from 87 s (28 atoms, 4×4×4 k-mesh, light settings) to 6.0 h (56 atoms, 32 k-points, spin-polarised, light settings) on 32 vCPUs, summing to 15 h.", "The learned potential PET-OMat, finite-difference Hessian to precondition DFT's relaxation, 9 runs (28 atoms): 9 to 17 s each on 4 vCPUs, summing to 1.9 min.", "VASP, vdW-DF3-opt2 relaxation, 9 runs (28 atoms, spin-polarised): from 7.6 min (80 k-points, 3 steps) to 52 min (36 k-points, 14 steps) on 32 vCPUs, summing to 3.4 h.", "VASP, vdW-DF3-opt2 single point with band energies (28 atoms, 4×4×4 k-mesh, bands at 98 k-points, spin-polarised): 23 min on 32 vCPUs (AMD EPYC).", "Together these used 589 vCPU-hours."]}}